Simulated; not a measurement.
{"formula": "FePt3", "space_group": "Pm-3m", "property": "Bader charges", "method": {"name": "r²SCAN, with Bader's analysis of the density", "program": "our DFT code", "known_error": "In our tests on over 100 crystals, our DFT code's and VASP's mean charges of an element differed by 0.01 e in the median, and by about 0.3 e at most, in perchlorates, where our DFT code's match a calculation with all the electrons."}, "notes": ["A Bader charge is not an oxidation state: in a salt it's usually smaller, and in an alloy it also counts how the atoms share the space.", "Our own script averages the atoms' charges, and gives any maximum of the density on a bond between two like atoms of a non-metal or metalloid to those atoms.", "Electrons between the atoms, as in an electride, count as an atom's unless the density has a maximum there.", "The values leave out spin–orbit coupling.", "The remaining notes are on the crystal's structure and ground state.", "A non-collinear magnetic order, of which none was calculated, may be lower.", "r²SCAN can give a metal moments that are too large, or that the real one lacks, and can choose the wrong order."], "caution": "The crystal's structure or ground state is in some doubt; see the notes after the results.", "structure": {"cell": {"a": 3.884}, "sites": [["Fe", "1a", 0, 0, 0], ["Pt", "3c", 0, 0.5, 0.5]], "relaxed_in": "r²SCAN", "starting_structure": "a measured one from the Crystallography Open Database"}, "values": {"mean_charges_e": {"Fe": 1.05, "Pt": -0.35}, "mean_basin_volumes_Å3": {"Fe": 9.5, "Pt": 16.4}}, "ground_state": {"method": "r²SCAN", "program": "our DFT code", "energy_above_hull_meV_per_atom": 0, "magnetic_order": "antiferromagnetic"}, "notes_on_the_results": {"notes": ["The remaining notes are on the crystal's structure and ground state.", "Learned potentials relaxed some other structures of this formula and put them higher, and DFT didn't calculate them, so one may still be lower.", "In its magnetic order, a distortion strains the crystal by up to 0.8%, which is averaged out in the structure that is given."]}, "run_times": {"this_property": ["Our DFT code, r²SCAN single point with Bader charges (8 atoms, 1,728 k-points, spin-polarised): 37 s on 16 vCPUs (AMD EPYC)."]}}